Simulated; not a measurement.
{"formula": "ZnIn3Sn", "space_group": "P2_1/c", "property": "orbital make-up of the electronic states", "method": {"name": "r²SCAN, with Löwdin's projections of the states", "program": "our DFT code", "known_error": "In our tests on 61 crystals, our DFT code and VASP agreed within 0.05 eV on a centre and 1 point on a share nine times in ten, but another choice of orbitals often changes a share by 10 to 60% of itself, and typically moves a centre by 0.1 eV, or by 0.3 for an early metal's d and 0.7 for a metal's p."}, "notes": ["Our DFT code projects the states on free atoms' orbitals, made orthogonal by Löwdin's method, and our own script averages over energy, so counts and shares are approximate.", "A shell's centre is the mean energy of the middle 80% of its filled states, over all its element's atoms, and its marks are the means around their 10% and 90% points. Its count includes its share of the bonds, so a formally empty shell has one too.", "In our tests against measurement (in arXiv:1505.05245 and arXiv:2007.11150), r²SCAN put the d states of Zn and Cd 1.6 to 3.2 eV too high.", "Energies are from the Fermi level, and states are counted down to −17 eV. A shell may have gaps between its marks, so its centre is a mean and needn't be a level. Weight in a distant band can pull a mark far out, and the centre too.", "Densities of states are of both spins, and are converged to about 5%, except beside narrow peaks and in dips. Those at the Fermi level are averaged over about 0.1 eV, so beside a steep edge they take in its tail.", "The rest of the states lies in shells that aren't named, such as most elements' outer s, or in no orbital, as between the atoms. Most metals' empty p shells aren't projected on, so their neighbours' counts and shares take in part of that weight.", "These states are calculated without spin–orbit coupling, which would split In 5p and Sn 5p.", "The remaining notes are on the crystal's structure and ground state.", "r²SCAN puts grey tin, the reference for Sn, about 0.1 eV per atom too far below white tin, the metal (against the real difference in Mehl et al., arXiv:2010.07168). So a metal's formation energy can be about 0.1 eV too high for each Sn atom, as our fit to measured intermetallics also finds, with a wide scatter. That changes its energy above the hull only where elemental Sn is a competing phase."], "caution": "The crystal's structure or ground state is in some doubt; see the notes after the results.", "structure": {"cell": {"a": 9.107, "b": 5.648, "c": 9.809, "beta": 80.16}, "sites": [["Zn", "4e", 0.083, 0.1178, 0.0667], ["In", "4e", 0.0022, 0.6104, 0.1488], ["In", "4e", 0.3311, 0.5088, 0.3619], ["In", "4e", 0.3326, 0.506, 0.0346], ["Sn", "4e", 0.3302, 0.494, 0.7037]], "relaxed_in": "r²SCAN", "starting_structure": "a calculated one from the Alexandria database"}, "values": {"filled_shells": {"Zn 3d": {"electrons_per_atom": 10.0, "centre_eV": -7.78, "lower_mark_eV": -8.0, "upper_mark_eV": -7.5}, "In 5s": {"electrons_per_atom": 1.4, "centre_eV": -4.89, "lower_mark_eV": -8.7, "upper_mark_eV": -1.2}, "In 5p": {"electrons_per_atom": 1.9, "centre_eV": -3.56, "lower_mark_eV": -8.3, "upper_mark_eV": -0.6}, "Sn 5s": {"electrons_per_atom": 1.5, "centre_eV": -6.79, "lower_mark_eV": -9.5, "upper_mark_eV": -2.1}, "Sn 5p": {"electrons_per_atom": 2.5, "centre_eV": -3.01, "lower_mark_eV": -7.1, "upper_mark_eV": -0.6}}, "states_at_the_fermi_level_per_eV_per_atom": 0.4, "mean_states_per_eV_per_atom_in_ranges_from_the_fermi_level": {"−1.5 to 0 eV": 0.42, "−0.3 to 0 eV": 0.4, "0 to 0.3 eV": 0.38, "0 to 1.5 eV": 0.44}, "shares_at_the_fermi_level_percent": {"In 5p": 49, "Sn 5p": 20, "In 5s": 16, "Sn 5s": 4, "the rest": 10}, "states_at_the_fermi_level_per_eV_per_atom_of_its_element": {"Zn 3d": 0.009, "In 5s": 0.11, "In 5p": 0.33, "Sn 5s": 0.083, "Sn 5p": 0.4}}, "ground_state": {"method": "r²SCAN", "program": "our DFT code", "energy_above_hull_meV_per_atom": 69, "magnetic_order": "none"}, "notes_on_the_results": {"notes": ["Within 1.5 eV of the Fermi level the density of states, per eV and atom and averaged over about 0.1 eV, is highest (0.48) at +1.20 eV. Within 1.5 eV of the Fermi level it is lowest (0.37) at +0.25 eV.", "The remaining notes are on the crystal's structure and ground state.", "The crystal's relaxation moved far from the starting structure."]}, "run_times": {"this_property": ["Our DFT code, r²SCAN single point with density of states (20 atoms, 112 k-points, 672-point k-mesh for the density of states): 3.3 min on 16 vCPUs (Intel Xeon)."]}}